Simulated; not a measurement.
{"formula": "Ti2GeSi3", "space_group": "Pmmn", "property": "Bader charges", "method": {"name": "r²SCAN, with Bader's analysis of the density", "program": "our DFT code", "known_error": "In our tests on over 100 crystals, our DFT code's and VASP's mean charges of an element differed by 0.01 e in the median, and by about 0.3 e at most, in perchlorates, where our DFT code's match a calculation with all the electrons."}, "notes": ["Sites are numbered by element in the order of the structure's list, and are given only where an element's atoms differ by 0.05 e or more.", "A Bader charge is not an oxidation state: in a salt it's usually smaller, and in an alloy it also counts how the atoms share the space.", "Our own script averages the atoms' charges, and gives any maximum of the density on a bond between two like atoms of a non-metal or metalloid to those atoms.", "Electrons between the atoms, as in an electride, count as an atom's unless the density has a maximum there."], "values": {"mean_charges_e": {"Ti": 1.27, "Ge": -0.88, "Si": -0.55}, "charges_of_unlike_sites_e": {"Si1": -0.48, "Si2": -0.51, "Si3": -0.67}, "mean_basin_volumes_Å3": {"Ti": 10.0, "Ge": 18.5, "Si": 16.5}}, "structure": {"origin_choice": 2, "cell": {"a": 3.553, "b": 3.582, "c": 13.816}, "sites": [["Ti", "2a", 0.25, 0.25, 0.1443], ["Ti", "2b", 0.25, 0.75, 0.3567], ["Ge", "2a", 0.25, 0.25, 0.8074], ["Si", "2a", 0.25, 0.25, 0.4999], ["Si", "2b", 0.25, 0.75, 0], ["Si", "2b", 0.25, 0.75, 0.6856]], "relaxed_in": "r²SCAN", "starting_structure": "an ordered model of a disordered alloy, made by putting other elements into a structure from the Materials Project or the Crystallography Open Database and relaxing it with the learned potential PET-OMat"}, "ground_state": {"method": "r²SCAN", "program": "our DFT code", "energy_above_hull_meV_per_atom": 38, "magnetic_order": "none"}, "run_times": {"this_property": ["Our DFT code, r²SCAN single point with Bader charges (12 atoms, 504 k-points): 31 s on 4 vCPUs (AMD EPYC)."]}}